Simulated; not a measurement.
{"material": "amorphous SiO₂/largely crystalline HfO₂ with an oxide layer of 75% Nb and 25% Li", "family": "dipole layers between amorphous silica and largely crystalline hafnia", "design": {"dopant": "Li", "codopant": "Nb", "share": 75}, "added_cations_1e14_per_cm2": {"Li": 1.81, "Nb": 5.44}, "method": "Learned potentials made this structure. NEP89 quenched the two films, and PET-MAD relaxed them, and then, with every mass set to 25 u, melted the middle of the stack at 5000 K, held it at 3200 K for 4.5 ps, cooled it to 1400 K in 9 ps and then to 100 K, and relaxed it. r²SCAN at 500 eV (PAW, Γ point, dipole correction) then relaxed it for up to 12 steps, towards 0.12 eV/Å. Atoms tagged 0 stayed where the potentials put them, and those tagged 2 moved as one body. The undoped stacks' and crystalline oxides' values were calculated beforehand in the DFT code, with the same PAW files. A threshold shift is the vacuum step of a blank, which is the same stack with a layer of HfO₂, less this stack's.", "check_against_measurements": "This method missed its check: for six elements, differences between mean shifts were 0.32 V off, where 0.25 was allowed and predicting no change gives 0.44. That supports a large change's direction, and not its size. The other quantities are unchecked. No measured shift was compared for Li. No measured shift was compared for Nb.", "limits": "There is no silicon channel, gate metal or fixed charge, and the layer was put at the interface by hand. The potentials have no explicit long-range electrostatics. PET-MAD's energies favour large dipoles more than r²SCAN's do, so it probably exaggerates differences between layers. The slab's free faces can set its gap. The melt's height is fixed by an assumed volume for each oxide, which the added thickness mostly repeats.", "note": "This is one small glass. Its step scatters from glass to glass by 0.6 to 1.2 V, depending on the layer, so only the mean of many is a prediction. A state's shares are as the DFT code divides it among the atoms, and another division would give other shares.", "zero_of_the_shifts": "The blank only adds HfO₂ to HfO₂, which should shift nothing, yet its vacuum step lies 0.26 ± 0.05 V from that of the stack with no layer, for an unknown cause. So the zero of these shifts is unsure by about that much, and those from the blank were mostly more negative than the measured ones.", "threshold_shift_of_all_cells_V": {"mean": -0.38, "standard_error": 0.066, "cells": 128, "mean_from_the_stack_with_no_layer": -0.116}, "r2SCAN": {"vacuum_step_hafnia_less_silica_eV": -1.591, "slab_gap_eV": 3.246, "highest_filled_state_shares": {"Si": 0.0, "O": 0.95, "Hf": 0.05, "Li": 0.0, "Nb": 0.0}, "lowest_empty_state_shares": {"Si": 0.01, "O": 0.33, "Hf": 0.03, "Li": 0.0, "Nb": 0.63}, "threshold_shift_V": -0.341, "largest_force_left_eV_per_angstrom": 0.143, "dopants": {"Li": {"effective_coordination_number": 3.87, "oxygen_bond_angstrom": 2.018, "share_of_its_oxygens_on_Si": 0.89, "share_of_its_oxygens_on_Hf": 0.0}, "Nb": {"effective_coordination_number": 4.91, "oxygen_bond_angstrom": 1.935, "share_of_its_oxygens_on_Si": 0.35, "share_of_its_oxygens_on_Hf": 0.5}}, "Si_O_Si_bridges": 43, "oxygens_on_one_Si": 11, "O_O_bonds": 0}, "structure_from_the_learned_potentials": {"cell_angstrom": [10.5, 10.5, 29.0], "elements": "Si O O O O Si Si O O O Si O Si O O Si Si O Si Si O O O O O O O Si O O Si O O O O O O O Si O Si Si O O Si O Si O O O O Si O O O O Si O O O Si O O Si O O Si O O Si Si Si O Hf Hf O O O O O O O O Hf O Hf O O O O O Hf O Hf O Hf O O O O O Hf Hf O O Hf Hf O O O O O Hf Hf O O O O Hf Hf O O O O Hf Hf O O O O Hf Hf O O Hf Hf O Hf Hf O O O Hf O Li O O O O O O O O Nb O Nb O O Nb O Nb Nb Li O O O O Nb", "tags": "000001011011011100101010101100101100001101100101011011011110000110100100221222121111112221212121122121112212111222111122122112111222222112212211111111111111111111111111", "positions_angstrom": [[2.89, 8.423, 5.712], [7.888, 6.806, 6.06], [8.286, 2.009, 7.039], [9.665, 8.575, 5.564], [4.387, 8.602, 5.137], [8.786, 7.846, 14.903], [6.776, 9.222, 8.594], [4.203, 3.317, 9.723], [9.674, 9.229, 11.608], [8.072, 8.752, 7.73], [0.556, 8.573, 10.792], [10.324, 4.786, 10.681], [1.938, 3.24, 6.779], [7.073, 10.375, 9.652], [6.639, 7.746, 12.103], [9.449, 5.948, 9.877], [1.843, 8.073, 8.253], [3.144, 2.26, 6.3], [9.359, 0.238, 12.054], [1.388, 6.0, 6.254], [5.205, 0.431, 11.74], [4.971, 0.527, 5.547], [5.386, 5.744, 10.862], [1.742, 9.541, 5.355], [8.191, 6.079, 10.914], [8.966, 5.626, 8.249], [10.211, 7.373, 9.998], [7.669, 6.477, 12.399], [0.643, 9.047, 7.712], [0.4, 2.81, 6.475], [0.529, 1.056, 9.956], [2.182, 4.626, 6.016], [7.419, 3.017, 18.12], [8.723, 6.947, 13.533], [7.006, 9.18, 5.302], [5.868, 2.868, 5.991], [1.496, 6.551, 7.786], [10.315, 5.756, 5.956], [5.284, 4.921, 12.309], [6.056, 8.041, 9.54], [8.16, 8.385, 6.136], [6.608, 0.71, 10.966], [0.635, 3.324, 13.032], [10.125, 0.452, 6.084], [8.85, 5.644, 6.625], [1.94, 1.815, 10.203], [0.329, 9.528, 6.174], [2.064, 8.055, 9.812], [4.987, 1.571, 8.051], [8.501, 6.965, 16.233], [1.301, 5.845, 12.758], [9.874, 1.693, 7.056], [9.854, 1.384, 11.011], [4.125, 7.97, 11.558], [2.157, 7.042, 5.277], [4.971, 0.118, 17.141], [5.509, 7.386, 10.921], [2.263, 4.232, 11.028], [0.997, 10.053, 10.171], [5.635, 9.435, 7.467], [4.702, 1.822, 6.458], [6.578, 3.609, 8.353], [3.113, 8.473, 7.329], [0.916, 4.503, 11.913], [7.613, 8.995, 14.781], [1.97, 3.516, 8.364], [2.599, 3.241, 9.82], [10.328, 1.296, 8.541], [8.047, 4.34, 6.161], [5.544, 2.671, 9.143], [7.188, 3.207, 6.883], [5.518, 9.542, 5.854], [3.432, 2.164, 22.036], [10.431, 0.693, 23.429], [0.945, 9.372, 16.406], [6.927, 2.163, 22.04], [5.176, 4.651, 23.805], [5.182, 7.092, 23.856], [1.484, 0.303, 15.169], [5.183, 9.9, 23.802], [8.733, 0.659, 19.237], [5.255, 8.182, 16.124], [4.603, 2.587, 14.986], [3.34, 10.073, 19.564], [10.144, 8.668, 15.134], [0.032, 4.55, 19.76], [10.428, 4.691, 21.848], [10.426, 7.415, 22.043], [10.436, 9.942, 21.844], [2.644, 3.96, 17.979], [1.684, 9.898, 23.799], [3.535, 7.241, 16.449], [3.429, 4.692, 21.85], [3.322, 4.824, 19.658], [10.429, 2.166, 22.042], [6.976, 4.337, 19.607], [3.618, 1.418, 18.63], [3.43, 7.412, 22.046], [8.677, 4.651, 23.804], [10.344, 8.673, 18.153], [6.934, 7.411, 22.037], [8.992, 1.83, 17.483], [8.502, 7.398, 18.139], [5.469, 0.09, 14.389], [1.684, 1.839, 23.852], [3.432, 0.693, 23.427], [1.461, 7.311, 18.724], [8.675, 7.095, 23.863], [2.677, 9.127, 17.867], [10.128, 6.184, 18.696], [8.745, 3.742, 20.295], [3.436, 9.937, 21.845], [6.93, 5.945, 23.432], [8.678, 3.281, 22.331], [5.1, 3.873, 20.152], [1.674, 8.71, 20.196], [7.23, 0.962, 16.701], [1.528, 7.327, 16.665], [6.928, 0.695, 23.431], [8.679, 8.531, 22.328], [2.96, 7.852, 14.515], [1.677, 4.647, 23.804], [8.683, 9.904, 23.796], [7.222, 6.102, 18.917], [1.704, 2.124, 18.363], [1.679, 8.528, 22.328], [0.323, 0.601, 17.63], [10.371, 3.145, 18.284], [1.738, 3.359, 20.168], [5.177, 1.844, 23.858], [5.178, 3.283, 22.33], [5.182, 8.529, 22.329], [1.673, 7.09, 23.858], [6.93, 9.941, 21.847], [10.425, 5.943, 23.434], [6.992, 9.842, 19.695], [1.655, 5.873, 20.131], [1.68, 3.281, 22.328], [3.426, 5.943, 23.435], [7.248, 9.0, 17.873], [8.677, 1.844, 23.858], [6.931, 4.689, 21.849], [10.369, 10.082, 19.652], [5.113, 9.079, 20.087], [3.051, 9.369, 10.822], [2.819, 1.488, 13.195], [5.026, 3.464, 17.412], [4.061, 5.695, 13.029], [8.672, 8.674, 20.177], [1.55, 0.711, 19.864], [10.027, 0.697, 13.442], [1.965, 2.694, 15.981], [3.464, 6.497, 18.425], [3.577, 3.658, 16.166], [5.038, 3.308, 12.425], [6.197, 9.765, 15.916], [6.751, 5.252, 12.978], [3.66, 5.412, 15.686], [2.746, 7.119, 12.862], [9.805, 2.214, 15.628], [5.698, 1.731, 17.844], [4.553, 1.632, 13.289], [6.646, 9.454, 13.121], [1.522, 8.395, 12.131], [7.714, 0.418, 12.136], [6.478, 2.186, 10.366], [6.088, 1.143, 19.536], [0.664, 1.848, 14.428]]}, "structure_after_r2SCAN": {"cell_angstrom": [10.5, 10.5, 29.0], "elements": "Si O O O O Si Si O O O Si O Si O O Si Si O Si Si O O O O O O O Si O O Si O O O O O O O Si O Si Si O O Si O Si O O O O Si O O O O Si O O O Si O O Si O O Si O O Si Si Si O Hf Hf O O O O O O O O Hf O Hf O O O O O Hf O Hf O Hf O O O O O Hf Hf O O Hf Hf O O O O O Hf Hf O O O O Hf Hf O O O O Hf Hf O O O O Hf Hf O O Hf Hf O Hf Hf O O O Hf O Li O O O O O O O O Nb O Nb O O Nb O Nb Nb Li O O O O Nb", "tags": "000001011011011100101010101100101100001101100101011011011110000110100100221222121111112221212121122121112212111222111122122112111222222112212211111111111111111111111111", "positions_angstrom": [[2.89, 8.423, 5.712], [7.888, 6.806, 6.06], [8.286, 2.009, 7.039], [9.665, 8.575, 5.564], [4.387, 8.602, 5.137], [8.723, 7.928, 14.765], [6.776, 9.222, 8.594], [4.197, 3.295, 9.75], [9.592, 9.266, 11.509], [8.072, 8.752, 7.73], [0.495, 8.627, 10.744], [10.317, 4.83, 10.612], [1.938, 3.24, 6.779], [7.002, 10.365, 9.68], [6.583, 7.769, 12.033], [9.428, 5.984, 9.835], [1.843, 8.073, 8.253], [3.144, 2.26, 6.3], [9.285, 0.263, 11.997], [1.388, 6.0, 6.254], [5.153, 0.48, 11.776], [4.971, 0.527, 5.547], [5.372, 5.736, 10.812], [1.742, 9.541, 5.355], [8.162, 6.092, 10.862], [8.966, 5.626, 8.249], [10.174, 7.414, 9.956], [7.635, 6.52, 12.327], [0.643, 9.047, 7.712], [0.4, 2.81, 6.475], [0.489, 1.114, 9.972], [2.182, 4.626, 6.016], [7.311, 3.234, 17.727], [8.709, 7.004, 13.42], [7.006, 9.18, 5.302], [5.868, 2.868, 5.991], [1.496, 6.551, 7.786], [10.315, 5.756, 5.956], [5.267, 4.961, 12.284], [6.066, 8.001, 9.476], [8.16, 8.385, 6.136], [6.552, 0.725, 10.981], [0.618, 3.384, 12.871], [10.125, 0.452, 6.084], [8.85, 5.644, 6.625], [1.862, 1.917, 10.281], [0.329, 9.528, 6.174], [2.022, 8.088, 9.812], [4.987, 1.571, 8.051], [8.488, 7.056, 16.1], [1.272, 5.92, 12.697], [9.874, 1.693, 7.056], [9.74, 1.414, 10.946], [4.085, 7.999, 11.432], [2.157, 7.042, 5.277], [5.088, 0.016, 17.401], [5.476, 7.381, 10.843], [2.282, 4.368, 10.955], [0.999, 10.123, 10.192], [5.635, 9.435, 7.467], [4.702, 1.822, 6.458], [6.578, 3.609, 8.353], [3.113, 8.473, 7.329], [0.917, 4.6, 11.818], [7.49, 9.018, 14.67], [1.97, 3.516, 8.364], [2.591, 3.286, 9.821], [10.328, 1.296, 8.541], [8.047, 4.34, 6.161], [5.538, 2.676, 9.138], [7.188, 3.207, 6.883], [5.518, 9.542, 5.854], [3.331, 2.411, 21.718], [10.33, 0.941, 23.111], [0.878, 9.491, 16.161], [6.826, 2.411, 21.723], [5.075, 4.898, 23.488], [5.081, 7.34, 23.539], [1.498, 0.424, 14.999], [5.082, 10.148, 23.484], [8.645, 0.887, 18.952], [5.213, 8.195, 16.071], [4.645, 2.462, 15.228], [3.363, 10.302, 19.067], [10.052, 8.81, 14.916], [-0.073, 4.706, 19.464], [10.327, 4.939, 21.531], [10.325, 7.662, 21.726], [10.335, 10.19, 21.527], [2.437, 4.216, 17.675], [1.583, 10.145, 23.482], [3.446, 7.312, 16.24], [3.328, 4.94, 21.532], [3.234, 4.987, 19.379], [10.328, 2.414, 21.725], [6.835, 4.497, 19.276], [3.516, 1.696, 18.024], [3.328, 7.66, 21.728], [8.576, 4.898, 23.487], [10.289, 8.835, 17.916], [6.833, 7.658, 21.72], [8.866, 2.005, 17.171], [8.441, 7.552, 17.988], [5.328, 0.089, 14.403], [1.582, 2.087, 23.534], [3.331, 0.941, 23.109], [1.38, 7.471, 18.501], [8.574, 7.343, 23.546], [2.627, 9.264, 17.511], [10.046, 6.365, 18.475], [8.616, 3.938, 19.963], [3.334, 10.185, 21.528], [6.829, 6.192, 23.115], [8.577, 3.528, 22.013], [4.989, 4.072, 19.926], [1.616, 8.929, 19.876], [7.076, 1.153, 16.392], [1.443, 7.424, 16.44], [6.827, 0.943, 23.114], [8.578, 8.778, 22.011], [2.976, 8.008, 14.344], [1.576, 4.895, 23.487], [8.582, 10.151, 23.479], [7.095, 6.288, 18.683], [1.552, 2.315, 17.996], [1.578, 8.776, 22.011], [0.178, 0.752, 17.335], [10.237, 3.316, 17.975], [1.636, 3.526, 19.846], [5.076, 2.092, 23.541], [5.077, 3.53, 22.013], [5.081, 8.776, 22.012], [1.572, 7.337, 23.54], [6.829, 10.188, 21.53], [10.324, 6.191, 23.116], [6.862, 10.157, 19.355], [1.564, 6.024, 19.87], [1.579, 3.529, 22.011], [3.325, 6.19, 23.118], [7.323, 9.206, 17.579], [8.576, 2.091, 23.54], [6.83, 4.936, 21.532], [10.305, 10.293, 19.346], [5.046, 9.304, 19.805], [2.948, 9.441, 10.8], [2.844, 1.658, 13.196], [4.935, 3.841, 17.36], [4.01, 5.744, 12.923], [8.544, 8.918, 19.865], [1.556, 0.885, 19.453], [10.032, 0.712, 13.336], [1.882, 2.843, 15.744], [3.391, 6.666, 18.215], [3.493, 3.804, 16.049], [5.069, 3.354, 12.536], [6.149, 9.763, 15.909], [6.721, 5.32, 12.954], [3.632, 5.501, 15.437], [2.723, 7.195, 12.738], [9.736, 2.378, 15.365], [5.605, 2.001, 17.474], [4.571, 1.67, 13.361], [6.476, 9.465, 13.074], [1.454, 8.463, 12.091], [7.65, 0.429, 12.152], [6.459, 2.198, 10.374], [6.006, 1.532, 19.216], [0.641, 1.951, 14.246]]}, "run_times": ["melt and quench of 2 cells with the learned potential PET-MAD, 64 runs (168 atoms): 2,368 to 6,025 s each on 4 vCPUs (AMD EPYC, Intel Xeon).", "r²SCAN relaxation, 128 runs (168 atoms): 86 to 1,017 s each on 16 vCPUs (AMD EPYC, Intel Xeon).", "HSE06 single point, 4 runs (168 atoms): 381 to 480 s each on 16 vCPUs (AMD EPYC)."]}